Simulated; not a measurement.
{"formula": "Zn2Cr5(PO4)6", "space_group": "P-1", "property": "altermagnetism and spin splitting", "method": {"name": "r²SCAN+U (U = 1 eV on Cr)", "program": "dft", "known_error": "Its classing of a given order agreed with a second analysis for all 137 antiferromagnets in our tests, so it is as sure as the calculated order and structure."}, "notes": ["The remaining notes are on the crystal's structure and ground state.", "In our tests on oxides, the gap in r²SCAN with a U missed measured ones by 0.5 eV on average, and was about as often too wide as too narrow.", "r²SCAN+U can choose the wrong magnetic order, or give one to a crystal that really has none."], "structure": {"cell": {"a": 6.3, "b": 7.856, "c": 9.326, "alpha": 105.62, "beta": 107.24, "gamma": 101.9}, "sites": [["Zn", "2i", 0.2944, 0.8082, 0.3012], ["Cr", "1a", 0, 0, 0], ["Cr", "2i", 0.0433, 0.7119, 0.522], ["Cr", "2i", 0.3793, 0.4555, 0.1066], ["P", "2i", 0.0986, 0.5993, 0.8348], ["P", "2i", 0.2216, 0.1486, 0.762], ["P", "2i", 0.4007, 0.2356, 0.3702], ["O", "2i", 0.0157, 0.1926, 0.6552], ["O", "2i", 0.0769, 0.5513, 0.6568], ["O", "2i", 0.1273, 0.7977, 0.9172], ["O", "2i", 0.1184, 0.5294, 0.1579], ["O", "2i", 0.2029, 0.9473, 0.6959], ["O", "2i", 0.2161, 0.1987, 0.9346], ["O", "2i", 0.2542, 0.2946, 0.4655], ["O", "2i", 0.2889, 0.0319, 0.2554], ["O", "2i", 0.316, 0.5453, 0.92], ["O", "2i", 0.3581, 0.7419, 0.502], ["O", "2i", 0.4424, 0.3567, 0.2729], ["O", "2i", 0.4547, 0.2711, 0.7684]], "relaxed_in": "r²SCAN+U (U = 1 eV on Cr)", "starting_structure": "a calculated one from the Materials Project"}, "values": {"is_altermagnet": false, "largest_spin_moment_within_a_sphere_μB": 3.12}, "ground_state": {"method": "r²SCAN+U", "program": "dft", "energy_above_hull_meV_per_atom": 0, "magnetic_order": "antiferromagnetic"}, "notes_on_the_results": {"notes": ["In the calculated order, spins are opposed in all of the Cr3–Cr3 pairs at 2.98 Å and in none of the Cr2–Cr2 pairs at 3.15 Å. An element's sites are numbered as they come in the structure. The real crystal's pattern can be another.", "It isn't an altermagnet, since a translation takes one spin's atoms to the other's, which makes the two spins' bands the same at every k-point. None of the orders that were searched is one."]}}